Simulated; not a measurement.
{"formula": "Sr2Au3GaGe4", "space_group": "P-4m2", "property": "optical response and colour of a metal", "method": {"name": "r²SCAN", "program": "dft", "known_error": "In our tests on 21 metals, its reflectance near 633 nm missed the measured one by 4 percentage points in the median, but by 19 to 28 in copper, TiN and AuAl₂, and in an earlier test by 38 in VN."}, "notes": ["The spectrum is that of independent particles, without local fields or spin–orbit coupling. The free electrons' damping isn't calculated, but taken as 0.1 eV. The transitions between bands are smeared by 0.1 eV, and their lifetimes, which would smooth peaks and dips, are left out.", "A reflectance is a flat surface's at normal incidence, and the colour is that of its mirror reflection in daylight. They and ε are means over polarisations. The film is free-standing and has that mean ε, and the sunlight is AM1.5G. The sphere is far smaller than the wavelength, and a value for a range is a mean over photon energy. The dip is the lowest clear local minimum from 390 to 750 nm, and its place is only rough.", "r²SCAN puts the filled d bands of Au too high, so any transitions from them begin too low, in a true metal by some tenths of an eV.", "The lowest plasmon is taken as the first energy at which ε₁ rises through zero with an ε₂ under 2, or under 5 if that zero is sharp. The strongest peak of energy loss can lie far higher. Over 8 eV ε₁ often grazes zero, so the plasmon can be many eV wide, and another zero could have counted. Its energy hasn't been tested against measurement."], "structure": {"cell": {"a": 4.433, "c": 10.899}, "sites": [["Sr", "2g", 0, 0.5, 0.251], ["Au", "1a", 0, 0, 0], ["Au", "2g", 0, 0.5, 0.6327], ["Ga", "1b", 0.5, 0.5, 0], ["Ge", "1c", 0.5, 0.5, 0.5], ["Ge", "1d", 0, 0, 0.5], ["Ge", "2g", 0, 0.5, 0.8653]], "relaxed_in": "r²SCAN", "starting_structure": "a calculated one from the Alexandria database"}, "values": {"unscreened_plasma_energy_of_free_electrons_eV": 4.23, "least_unscreened_plasma_energy_over_polarisations_eV": 2.61, "polarisation_of_plasmon_and_onset": "across c", "lowest_plasmon_eV": 13.01, "interband_onset_eV": null, "reflectance_percent": {"450 nm": 48, "550 nm": 54, "633 nm": 52, "650 nm": 53}, "permittivity_at_633_nm": {"ε1": 0.07, "ε2": 15}, "dip_in_reflectance": {"wavelength_nm": 400, "reflectance_percent": 45}, "interband_ε2": {"0.5 eV": 96, "0.75 eV": 38, "1 eV": 25, "1.25 eV": 17, "1.5 eV": 18, "2 eV": 15, "3 eV": 12, "5 eV": 6.6}, "colour_CIELAB": {"L*": 78, "a*": -3, "b*": 5, "C*": 6}, "sunlight_absorbed_by_an_opaque_piece_percent": 40, "daylight_through_a_10_nm_film_percent": 28, "width_of_hyperbolic_range_eV": 0.0, "absorption_of_a_small_sphere_in_water_um2_per_um3": {"400 to 700 nm": 18, "700 to 1350 nm": 6.7}, "mean_interband_ε2_from_800_to_2500_nm": 32}, "ground_state": {"method": "r²SCAN", "program": "dft", "energy_above_hull_meV_per_atom": 27, "magnetic_order": "none"}, "notes_on_the_results": {"notes": ["The free electrons' plasma energy is 4.23 eV (4.8 across c and 2.6 along c). The plasmon is given for light polarised across c, where the crystal conducts best. That polarisation's ε₁ first rises through zero at 3.04 eV, but with an ε₂ of 10 that is too damped to count as a plasmon. The lowest zero that is sharp, or has little loss, is the plasmon at 13.01 eV.", "For light polarised across c, the ε₂ of the transitions between bands is already over 1 at 0.3 eV, the lowest energy that is looked at, so no onset is given. A clear window, in which it stays under 1 just above the plasmon, is looked for only where the plasmon lies under 5 eV.", "At 633 nm, by axis, ε is −5.2 + 15i across c and 11 + 15i along c. Depending on the polarisation, it reflects 57% across c and 43% along c, a contrast of 13 points by the unrounded values.", "The absorption of a small sphere of it in water has no strong, clear peak between 0.5 and 5 eV, but rises to 81 μm² per μm³ by 5 eV. The sphere's plasmon needs ε₁ near −3.5 and a small ε₂.", "From 1.50 eV to 3.03 eV, ε₁ is negative for one polarisation and positive for another, and that is the widest of several such stretches. But to count as hyperbolic it has to be larger in size than ε₂ in both, and no such range is 0.05 eV wide. Within that stretch it comes nearest at 1.72 eV, where ε is −9.4 + 18i across c and 6.1 + 10i along c."]}, "run_times": {"this_property": ["r²SCAN single point with independent-particle optics (10 atoms, 294 k-points, 147-point k-mesh for the optics, 145 bands, k·p interpolation between the k-points): 80 s on 4 vCPUs (AMD EPYC)."]}}